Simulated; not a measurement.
{"formula": "Ba2Ag12In7", "space_group": "P-6", "property": "relaxed structure and formation energy", "method": {"name": "r²SCAN", "program": "dft", "known_error": "On alloys and other crystals with few anions or none in our tests, it missed measured formation enthalpies by 0.05 eV per atom and volumes by 1.5% on average. Its competing phases and elements may have used any of our builds. Put on one zero, their energies agreed within 0.13 meV per atom in nine of ten, but about one magnetic run in fifty ended in another state."}, "notes": ["A learned potential took the relaxation's first steps, and DFT finished it. No distortion of lower symmetry was looked for, except any that an order of spins or orbitals brings, so the crystal may be unstable against one.", "The hull is built from a list of measured and predicted phases of these elements, in the same method. Most of those were relaxed by a learned potential and then loosely by DFT, which in a few left the potential's cell as it was.", "In our tests the cohesive energies of 22 transition metals missed by 0.4 eV per atom on average, and a compound carries its elements' errors in proportion.", "The states at the Fermi level are averaged over about 0.1 eV.", "A label such as Ba1 counts that element's sites, in the structure's order.", "The formation energy is relative to bcc Ba, fcc Ag and tetragonal In.", "Our list of phases has no other structure of this formula, so none was compared."], "values": {"formation_energy_eV_per_atom": -0.19, "energy_above_hull_meV_per_atom": 46, "cohesive_energy_eV_per_atom": 2.82, "band_gap_eV": 0.0, "states_at_fermi_level_per_eV_per_atom": 0.29, "unenhanced_sommerfeld_coefficient_mJ_per_K2_per_mol_of_atoms": 0.69, "density_g_per_cm3": 8.35, "volume_Å3_per_atom": 22.46, "magnetic_order": "none", "dimensions_of_bonding": 3, "is_polar": false, "nearest_neighbours_Å": {"Ag–In": 2.82, "Ag–Ag": 2.84, "Ba–Ag": 3.45}, "neighbours": {"Ba1": "12 Ag (3 at 3.45, 3 at 3.49 and 6 at 3.64 Å) and 6 In at 3.82 Å", "Ba2": "9 Ag (6 at 3.62 and 3 at 3.99 Å) and 9 In (6 at 3.70 and 3 at 4.03 Å)", "Ag1": "4 In (1 at 2.82, 1 at 2.85 and 2 at 2.94 Å), 4 Ag (2 at 2.84, 1 at 3.31 and 1 at 3.62 Å) and 3 Ba (1 at 3.49 and 2 at 3.62 Å)", "Ag2": "5 In (1 at 2.84, 3 at 2.93 and 1 at 3.36 Å), 5 Ag (2 at 2.86, 2 at 3.15 and 1 at 3.31 Å) and 1 Ba at 3.45 Å", "Ag3": "5 Ag (2 at 2.84, 2 at 2.86 and 1 at 2.88 Å), 4 In (1 at 2.91, 1 at 2.96 and 2 at 3.48 Å) and 3 Ba (2 at 3.64 and 1 at 3.99 Å)", "Ag4": "5 In (2 at 2.86, 2 at 2.87 and 1 at 2.91 Å) and 5 Ag (1 at 2.88, 2 at 2.96 and 2 at 3.15 Å)", "In1": "9 Ag (3 at 2.84 and 6 at 2.87 Å) and 3 In at 3.38 Å", "In2": "8 Ag (5 at 2.82 to 2.93 and 3 at 3.36 to 3.48 Å), 3 In (2 at 3.36 and 1 at 3.38 Å) and 2 Ba at 3.70 Å", "In3": "7 Ag at 2.91 to 2.96 Å, 2 In at 3.36 Å and 3 Ba (2 at 3.82 and 1 at 4.03 Å) [1 more Ag at 3.79 Å]"}, "lowest_mixture_of_other_formulas": [{"formula": "BaAgIn3", "space_group": "I4mm", "share_of_atoms": 0.476, "formation_energy_eV_per_atom": -0.47, "structure_is_from": "OQMD"}, {"formula": "Ag7In", "space_group": "Fm-3m", "share_of_atoms": 0.381, "formation_energy_eV_per_atom": -0.032, "structure_is_from": "Alexandria"}, {"formula": "Ag", "share_of_atoms": 0.143}], "energy_above_that_mixture_meV_per_atom": 46}, "structure": {"cell": {"a": 10.858, "c": 4.62}, "sites": [["Ba", "1a", 0, 0, 0], ["Ba", "1d", "1/3", "2/3", 0.5], ["Ag", "3j", 0.1822, 0.371, 0], ["Ag", "3j", 0.3658, 0.2023, 0], ["Ag", "3k", 0.0134, 0.748, 0.5], ["Ag", "3k", 0.5579, 0.4053, 0.5], ["In", "1e", "2/3", "1/3", 0], ["In", "3j", 0.0265, 0.515, 0], ["In", "3k", 0.2858, 0.0115, 0.5]], "relaxed_in": "r²SCAN", "before_relaxation": {"source": "a calculated one from the Alexandria database", "space_group": "P-6", "cell": {"a": 10.953, "c": 4.681}, "sites": [["Ba", "1a", 0, 0, 0], ["Ba", "1d", "1/3", "2/3", 0.5], ["Ag", "3j", 0.1757, 0.3698, 0], ["Ag", "3j", 0.3641, 0.2001, 0], ["Ag", "3k", 0.0169, 0.7502, 0.5], ["Ag", "3k", 0.5546, 0.4022, 0.5], ["In", "1e", "2/3", "1/3", 0], ["In", "3j", 0.0287, 0.5213, 0], ["In", "3k", 0.2876, 0.0141, 0.5]]}}, "notes_on_the_results": {"notes": ["The relaxed crystal is itself among the listed phases, one from Alexandria.", "No lower state came from starting with parallel spins."]}, "run_times": {"relaxation_and_ground_state": ["The learned potential PET-MAD, first guess at the structure, which DFT may not use (21 atoms): 12 s on 4 vCPUs (AMD EPYC).", "r²SCAN single point, 5 runs (21 atoms): from 54 s (128 k-points, light settings) to 1.9 min (128 k-points, spin-polarised, light settings) on 4 vCPUs, summing to 6.2 min.", "r²SCAN relaxation (21 atoms, 128 k-points, 6 steps): 5 s on one H100 GPU.", "r²SCAN relaxation (21 atoms, 275 k-points, 4 steps): 38 s on 16 vCPUs (AMD EPYC).", "r²SCAN single point with band energies (21 atoms, 144 k-points, bands at 64 k-points): 1.8 min on 4 vCPUs (AMD EPYC 9R45).", "Together these used 43 vCPU-minutes and 5 s of an H100."]}}